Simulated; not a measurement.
{"formula": "SeO2", "space_group": "Pmc2_1", "property": "Pockels effect", "method": {"name": "r²SCAN perturbation theory for χ⁽²⁾, the Raman tensors and the Born charges, and r²SCAN+rVV10 finite displacements for the vibrations at Γ, in a clamped cell at 0 K and at low optical frequency", "program": "The DFT code, with our own scripts for combining those by Veithen, Gonze and Ghosez's formula", "known_error": "In our tests on ten bulk crystals with gaps over 1.5 eV in r²SCAN, a main entry was typically 16% from the measured one and 0.6 to 1.3 times it, but three or four times off against films of AlN and GaN, and other entries were rougher."}, "notes": ["r is in Voigt's notation, with x, y and z along a, b and c. Symmetry gives the entries that aren't listed, and all change sign in the inverted crystal.", "Each largest value is over all polarisations of the light and directions of the field. The field's sense, which isn't given, is the one that makes r positive, and its parts' signs follow that.", "A field E changes the refractive index n by −n³rE/2.", "A direction in square brackets is a lattice vector's.", "The remaining notes are on the crystal's structure and ground state.", "The gap in r²SCAN+rVV10 is typically 20 to 30% too narrow, by our tests."], "values": {"largest_r_pm_per_V": 11.4, "largest_n3r_pm_per_V": 87.6, "largest_n3r_over_the_permittivity_along_the_field_pm_per_V": 10.2, "of_the_largest_r": {"light_polarised": "along [101]", "field": "at θ = 49° from z and φ = 0° from x", "electrons_part_pm_per_V": 2.48, "ions_part_pm_per_V": 8.9, "clamped_permittivity_along_the_field": 12.5, "vibrations_that_give_most": [{"frequency_cm-1": 266, "part_pm_per_V": 3.21, "kinetic_energy": "75% on O and 25% on Se"}, {"frequency_cm-1": 150, "part_pm_per_V": 1.26, "kinetic_energy": "98% on O"}]}, "of_the_largest_n3r": {"light_polarised": "at θ = 48° from z and φ = 0° from x", "field": "at θ = 57° from z and φ = 0° from x", "refractive_index": 2.002, "r_pm_per_V": 10.9, "electrons_part_pm_per_V": 2.23, "ions_part_pm_per_V": 8.68, "vibrations_that_give_most": [{"frequency_cm-1": 266, "part_pm_per_V": 3.77, "kinetic_energy": "75% on O and 25% on Se"}, {"frequency_cm-1": 150, "part_pm_per_V": 1.48, "kinetic_energy": "98% on O"}]}, "of_the_largest_n3r_over_the_permittivity": {"light_polarised": "at θ = 26° from z and φ = 0° from x", "field": "at θ = 10° from z and φ = 0° from x", "refractive_index": 1.896, "r_pm_per_V": 9.41, "electrons_part_pm_per_V": 2.56, "ions_part_pm_per_V": 6.85, "clamped_permittivity_along_the_field": 6.26, "vibrations_that_give_most": [{"frequency_cm-1": 576, "part_pm_per_V": 1.19, "kinetic_energy": "76% on O and 24% on Se"}, {"frequency_cm-1": 180, "part_pm_per_V": 1.01, "kinetic_energy": "55% on Se and 45% on O"}]}, "r_pm_per_V": {"r33": 9.55, "r51": 9.17, "r13": 3.16, "r42": 1.89, "r23": -0.67}, "electrons_parts_pm_per_V": {"r33": 2.71, "r51": 1.49, "r13": 1.09, "r42": 0.27, "r23": 0.24}, "ions_parts_pm_per_V": {"r33": 6.84, "r51": 7.68, "r13": 2.07, "r42": 1.62, "r23": -0.91}, "refractive_indices_for_light_polarised": {"along a": 2.161, "along b": 1.968, "along c": 1.846}}, "measured": ["Measured on SeO2 (P42/mbc): refractive index 1.76 (at 589 nm, in the basal plane).", "Measured on SeO2 (P42/mbc): refractive index 1.76 (at 589 nm)."], "structure": {"cell": {"a": 5.082, "b": 4.488, "c": 7.329}, "sites": [["Se", "2a", 0, 0.1265, 0], ["Se", "2b", 0.5, 0.2542, 0.3788], ["O", "2a", 0, 0.268, 0.205], ["O", "2b", 0.5, 0.3907, 0.9222], ["O", "4c", 0.2506, 0.1493, 0.5427]], "relaxed_in": "r²SCAN+rVV10", "starting_structure": "a calculated one from the Materials Project"}, "ground_state": {"method": "r²SCAN+rVV10", "program": "dft", "energy_above_hull_meV_per_atom": 0, "magnetic_order": "none"}, "notes_on_the_results": {"notes": ["The electrons' response keeps r²SCAN's own gap, which is about 4.3 eV on its k-mesh, though a mesh can miss the band edges. The cell is clamped, as above its acoustic resonances, so the part that a piezoelectric strain adds is left out."]}, "run_times": {"this_property": ["r²SCAN DFPT Raman tensors and χ⁽²⁾ with their ground state (12 atoms, 36 k-points, 144-point k-mesh for the field's response in a reduced basis): 3.3 min on 16 vCPUs (AMD EPYC).", "r²SCAN+rVV10 finite-difference Γ-point phonons with their ground state (12 atoms, 72 k-points): 6.2 min on 16 vCPUs (AMD EPYC).", "r²SCAN DFPT permittivity and Born charges with their ground state (12 atoms, 72 k-points, 288-point k-mesh for the field's response in a reduced basis): 54 s on 16 vCPUs (AMD EPYC).", "Together these used 2.8 vCPU-hours."]}}